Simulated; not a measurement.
{"formula": "La5InSn3", "space_group": "P6_3/mcm", "property": "electric field gradients and quadrupole couplings", "method": {"name": "r²SCAN", "program": "dft", "known_error": "In our tests on 74 crystals, none a known magnet or with a U, 83 quadrupole couplings lay typically 10% from the measured ones, but small ones can be far off, and in four salts with nearly degenerate d orbitals Fe's Mössbauer splittings were mostly 1.6 to 3 times too large."}, "notes": ["The gradients are for atoms at rest. Vzz is the tensor's principal value of largest size. A coupling is the size of eQVzz/h, for the isotope's tabulated quadrupole moment Q (Stone, IAEA, INDC(NDS)-0833, 2021). A site's number counts its element's sites in the structure's order.", "Spin–orbit coupling is left out, which can move the gradients at and beside In and Sn. In our tests it moved some heavy elements' by next to nothing, and Bi's in Bi₂Se₃ by over half.", "The gradients are those of the magnetic state, whose order, uneven filling of the orbitals or slight distortion can give a site a gradient or an asymmetry that the structure's symmetry forbids. Where it makes a site's atoms differ, the largest is given. An NQR line leaves out the hyperfine field of that order, which would split it.", "The remaining notes are on the crystal's structure and ground state.", "r²SCAN can give a metal moments that are too large, or that the real one lacks, and can choose the wrong order."], "caution": "Some of these results are doubtful; see the notes after them.", "structure": {"cell": {"a": 9.848, "c": 6.896}, "sites": [["La", "4d", "1/3", "2/3", 0], ["La", "6g", 0.2834, 0, 0.25], ["In", "2b", 0, 0, 0], ["Sn", "6g", 0.6287, 0, 0.25]], "relaxed_in": "r²SCAN", "starting_structure": "a calculated one from the Alexandria database"}, "values": {"sites": {"La1": {"Vzz_1e21_V_per_m2": 10.2, "asymmetry": 0.0, "isotope": "139La", "quadrupole_coupling_size_MHz": 50.8, "highest_NQR_line_MHz": 10.9}, "La2": {"Vzz_1e21_V_per_m2": 2.89, "asymmetry": 0.16, "isotope": "139La", "quadrupole_coupling_size_MHz": 14.4, "highest_NQR_line_MHz": 3.08}, "In": {"Vzz_1e21_V_per_m2": -3.91, "asymmetry": 0.0, "Vzz_axis": "along c (towards a neighbouring In)", "isotope": "115In", "quadrupole_coupling_size_MHz": 73.0, "highest_NQR_line_MHz": 12.2}, "Sn": {"Vzz_1e21_V_per_m2": -7.38, "asymmetry": 0.0}}}, "ground_state": {"method": "r²SCAN", "program": "dft", "energy_above_hull_meV_per_atom": 77, "magnetic_order": "ferromagnetic"}, "notes_on_the_results": {"notes": ["By Löwdin's projections, In's p orbital along the axis of Vzz holds 0.67 electrons, and the two across it 0.65 each on average. These counts move charge from anions to cations, so they compare only between sites with like neighbours, and to about 0.03 electron. In our tests an imbalance of under 0.2 electron followed the gradient poorly.", "At La1, La2 and Sn, a coarser mesh of k-points may change the gradient by up to a quarter, or by 0.04 × 10²¹ V/m² where it is small."]}, "run_times": {"this_property": ["r²SCAN single point with electric field gradients, 2 runs (18 atoms, spin-polarised): 82 s (175 k-points) and 2.2 min (441 k-points) on 16 vCPUs (Intel Xeon).", "r²SCAN single point (18 atoms, 252 k-points, spin-polarised): 2.2 min on 16 vCPUs (Intel Xeon).", "Together these used 93 vCPU-minutes."]}}